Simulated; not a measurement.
{"formula": "MgMn4S8", "space_group": "F-43m", "property": "Bader charges", "method": {"name": "r²SCAN, with Bader's analysis of the density", "program": "our DFT code", "known_error": "In our tests on over 100 crystals, our DFT code's and VASP's mean charges of an element differed by 0.01 e in the median, and by about 0.3 e at most, in perchlorates, where our DFT code's match a calculation with all the electrons."}, "notes": ["Sites are numbered by element in the order of the structure's list, and are given only where an element's atoms differ by 0.05 e or more.", "A Bader charge is not an oxidation state: in a salt it's usually smaller, and in an alloy it also counts how the atoms share the space.", "Our own script averages the atoms' charges, and gives any maximum of the density on a bond between two like atoms of a non-metal or metalloid to those atoms.", "Electrons between the atoms, as in an electride, count as an atom's unless the density has a maximum there.", "The remaining notes are on the crystal's structure and ground state.", "Without a U, r²SCAN can turn an insulating sulfide or selenide with moments into a metal, as r²SCAN did GaV₄S₈ in our tests, though most such metals had no gap in HSE06 either.", "r²SCAN can give a metal moments that are too large, or that the real one lacks, and can choose the wrong order."], "caution": "The crystal's structure or ground state is in some doubt; see the notes after the results.", "values": {"mean_charges_e": {"Mg": 1.67, "Mn": 1.36, "S": -0.89}, "charges_of_unlike_sites_e": {"S1": -1.04, "S2": -0.74}, "mean_basin_volumes_Å3": {"Mg": 6.2, "Mn": 9.6, "S": 25.9}}, "structure": {"cell": {"a": 10.025}, "sites": [["Mg", "4a", 0, 0, 0], ["Mn", "16e", 0.3807, 0.3807, 0.3807], ["S", "16e", 0.1378, 0.1378, 0.1378], ["S", "16e", 0.617, 0.617, 0.617]], "relaxed_in": "r²SCAN", "starting_structure": "a calculated one from the Materials Project"}, "ground_state": {"method": "r²SCAN", "program": "our DFT code", "energy_above_hull_meV_per_atom": 56, "magnetic_order": "ferromagnetic"}, "notes_on_the_results": {"notes": ["The remaining notes are on the crystal's structure and ground state.", "Another structure of this formula, one from the Materials Project in space group R-3m, lies 24 meV per atom below the crystal.", "The Mn ions lie on a symmetry axis and, by a rough count from the net moment, may have their d level partly filled, and no run started from a Jahn–Teller distortion that alternates from ion to ion. So r²SCAN could have missed a gap that needs such a distortion, or an order of the orbitals or charges."]}, "run_times": {"this_property": ["Our DFT code, r²SCAN single point with Bader charges (13 atoms, 7×7×7 k-mesh, spin-polarised): 76 s on 4 vCPUs (Intel Xeon)."]}}